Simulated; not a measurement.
{"formula": "BaZn3Sn4O12", "space_group": "Im-3", "property": "point defect", "of": {"defect": "N on O's site"}, "method": {"name": "r²SCAN supercell at one k-point, searched from several starting structures in PBEsol, relaxed in VASP, given its energies by single points in our DFT code, corrected for its size, and set against HSE06's band edges", "program": "VASP 6.6.1 for the supercells' structures, with our DFT code for their energies, our DFT code for the band edges and the permittivity, our DFT code for the search for higher spins, and pydefect 0.10.1 for the correction", "known_error": "Twenty-four acceptors' levels were 0.26 eV from measured ones on average, and mostly too deep; formation energies were 0.5 eV off for Schottky and Frenkel pairs, nearly all in halides, and a like calculation of neutral oxygen vacancies was 0.8 eV off. All those tests but the oxygen vacancies' had VASP's energies for the supercells, and not our DFT code's. For those energies the cells weren't relaxed again in our DFT code, which would usually change the energies only slightly. A capture's relaxation and emission peak are more sensitive to that."}, "notes": ["The remaining notes are on the crystal's structure and ground state.", "The gap of an oxide of Zn, Cd, In or tetravalent Sn in r²SCAN is often half the real one."], "caution": "Some of these results are doubtful; see the notes after them.", "structure": {"cell": {"a": 7.794}, "sites": [["Ba", "2a", 0, 0, 0], ["Zn", "6b", 0, 0.5, 0.5], ["Sn", "8c", 0.25, 0.25, 0.25], ["O", "24g", 0, 0.1814, 0.3104]], "relaxed_in": "r²SCAN", "starting_structure": "a calculated one from the Alexandria database"}, "values": {"host_band_gap_eV": 2.95, "stable_charges": null, "transition_levels": [{"charges": "+3/+2", "above_valence_band_eV": null, "below_conduction_band_eV": null}, {"charges": "+2/+1", "above_valence_band_eV": null, "below_conduction_band_eV": null}, {"charges": "+1/0", "above_valence_band_eV": null, "below_conduction_band_eV": null}, {"charges": "0/-1", "above_valence_band_eV": 2.12, "below_conduction_band_eV": 0.83}], "formation_energy_with_fermi_level_at_valence_band_top_eV": {"+3": null, "+2": null, "+1": null, "0": 2.92, "-1": 5.04}, "formation_energy_with_fermi_level_in_mid_gap_eV": null, "growth_for_these_energies": {"favours_the_defect": "most", "chemical_potentials_from_elements_at_0_K_eV": {"N": -1.03, "O": -2.8}, "in_equilibrium_with": ["the phases into which the crystal would decompose, in its place", "N₂ gas at 1000 K and 1 bar", "elemental Sn", "solid SnO₂ from the Materials Project"]}, "unpaired_electrons": {"+3": null, "+2": null, "+1": null, "0": 1, "-1": 0}, "capture_of_a_carrier": {"charge_before": -1, "captures": "hole", "zero_phonon_line_eV": 2.12, "relaxation_energy_eV": null, "mean_phonon_energy_meV": null, "huang_rhys_factor": null, "classical_barrier_to_nonradiative_capture_eV": null, "emission_peak_if_radiative_eV": null, "emission_width_at_300_K_eV": null}}, "ground_state": {"method": "r²SCAN", "program": "our DFT code", "energy_above_hull_meV_per_atom": 79, "magnetic_order": "none"}, "notes_on_the_results": {"notes": ["Charges from +3 to −1 were calculated, in a supercell of 80 atoms whose images lie 11.0 Å apart. There, at one mean-value k-point, away from Γ, VASP relaxed 17 defect structures with PBEsol, and then, with r²SCAN, the best at each charge that the defect held. A relaxation stops, often at its first step in the second functional, once it is predicted to gain under 4 meV more in the first or 8 meV in the second, and that gain is counted. One that runs out of steps may have up to 50 meV left. The size correction (after Kumagai and Oba) uses a static permittivity of 22.", "Aligned by the mean electrostatic potential, HSE06's valence-band top lies 0.91 eV below r²SCAN's, and its conduction-band bottom 0.16 eV above r²SCAN's, whose gap is 1.89 eV with the supercell's settings. These values leave out spin–orbit coupling, which hardly changes the ground state's gap. Unless it is said below, a deep level stays put while those edges move, so its depth changes by that edge's shift.", "The formation energies and levels are from single points in our DFT code with r²SCAN, at the same k-point, on the structures that VASP relaxed: the perfect cell's and the defect's at charges of +3, +2, +1, 0 and −1. The elements' energies are our DFT code's too, as the chemical potentials are. The structures, the spins, the orbitals that decide which states count and the relaxation that follows a capture are VASP's. So are r²SCAN's own gap and band edges above, and the energy by which the perfect crystal traps a carrier, which therefore compares only roughly with the energies here.", "At a charge of −1, it has 2 Zn at 1.97 to 2.19 Å and 2 Sn at 2.08 Å, where O had 1 Zn at 2.04 Å, 2 Sn at 2.07 Å and 1 Ba at 2.80 Å (of which 1 Ba is now 3.09 Å away), and lies 0.3 Å off the site. At a charge of 0, with one unpaired electron and 78% of the atoms' spin on one N, it has 1 Zn at 1.99 Å, 2 Sn at 2.14 Å and 1 Ba at 2.88 Å, where O had 1 Zn at 2.04 Å, 2 Sn at 2.07 Å and 1 Ba at 2.80 Å. At a charge of +1, with two unpaired electrons and 57% of the atoms' spin on one N, it has 1 Zn at 2.02 Å, 2 Sn at 2.20 Å and 1 Ba at 2.89 Å, where O had 1 Zn at 2.04 Å, 2 Sn at 2.07 Å and 1 Ba at 2.80 Å. At a charge of +2, with one unpaired electron and 77% of the atoms' spin on one N and one O, it has 1 O at 1.44 Å, 1 Zn at 2.10 Å and 1 Ba at 2.72 Å, where O had 1 Zn at 2.04 Å, 2 Sn at 2.07 Å and 1 Ba at 2.80 Å (of which 2 Sn are now 2.29 Å away), and lies 0.5 Å off the site, and one O atom has moved 0.9 Å towards the defect's site. At a charge of +3, with two unpaired electrons and 74% of the atoms' spin on one N and one O, it has 1 O at 1.32 Å, 1 Zn at 2.12 Å and 1 Ba at 2.74 Å, where O had 1 Zn at 2.04 Å, 2 Sn at 2.07 Å and 1 Ba at 2.80 Å (of which 2 Sn are now 2.44 Å away), and lies 0.6 Å off the site, and one O atom has moved 0.9 Å towards the defect's site.", "These energies put the crystal 79 meV per atom above its competing phases of other formulas, so it is taken as level with them, which narrows the chemical potentials' range or fixes them.", "Where a closed shell's last filled and first empty orbitals lay close in energy and were at least partly localised, our DFT code relaxed it in r²SCAN both without spin and as a triplet. For the charge of +3, where they lay 0.04 eV apart, the triplet was then relaxed in VASP too, and there it lies 0.49 eV lower than the closed shell, and so takes its place. No state with opposed spins and no net moment was sought.", "At a charge of −1 the defect can capture a hole from the valence-band top, which frees 2.12 eV. The energy that the atoms then give to phonons is uncertain, since before they move the captured carrier may lie partly in a band, so it isn't given, and nor is what follows from it. Any error in HSE06's gap passes into these energies. The hole is taken from its band's edge, though by this method it first traps itself in this crystal, by 0.60 eV, which would lower the zero-phonon line by as much.", "This method gives each carrier all of its band edge's move from r²SCAN to HSE06, or none of it, though a carrier may really take a part. Carriers that several atoms near the defect share are given none, which may leave the calculated state too low at a charge of +3, +2 and +1. So the energy at a charge of +3 or +1 turns on that, and isn't settled. That leaves the list of stable charges and the levels (+3/+2), (+2/+1) and (+1/0) unsettled.", "N₂ and O₂ are taken as no richer than at 1000 K and 1 bar, and all else is at 0 K. No growth is in equilibrium with so unstable a crystal. Its own atoms' chemical potentials are on average 0.08 eV higher than those that are used, and one element's may be many times that, which would shift the formation energies, but not the levels.", "Each charge's spin was chosen at a k-point that splits degenerate levels, and in PBEsol unless another came close there or a triplet was run as above, so a higher one may be the true one. Only the nearest neighbours are listed, so longer bonds may be left out. HSE06 often makes so wide a gap too narrow, by a few tenths of an eV or, in the widest, by over 2 eV, so levels may lie further from one edge or both than is given, and one just inside the true gap may be missed. The edges' error also passes into the formation energies of charged states, and of those with a shallow or localised carrier.", "With two or more holes, this defect may have a lower structure than the search found, since the atoms around it can then bond or move in more ways than were tried. So the values that this is likeliest to change aren't given, and the others are for the structures that were found."]}, "run_times": {"this_property": ["Our DFT code, r²SCAN single point (20 atoms, 32 k-points): 7 s on 4 vCPUs (Intel Xeon).", "Our DFT code, HSE06 single point with band energies (20 atoms, 32 k-points, bands at 1 k-point): 53 s on 16 vCPUs (Intel Xeon).", "Our DFT code, r²SCAN single point with band energies (20 atoms, 5×5×5 k-mesh, bands at 4 k-points): 11 s on 4 vCPUs (Intel Xeon).", "Our DFT code, r²SCAN DFPT Γ-point phonons, permittivity and Born charges with their ground state (20 atoms, 4×4×4 k-mesh, further k-points of its own for the field's response): 71 s on 16 vCPUs (Intel Xeon).", "Our DFT code, r²SCAN DFPT Γ-point phonons with their ground state (20 atoms, 256 k-points): 1.7 min on 16 vCPUs (Intel Xeon).", "pydefect, finite-size charge corrections, 22 runs: 1 to 3 s each on 4 vCPUs, summing to 52 s.", "Our DFT code, r²SCAN relaxation of a supercell's atoms, to compare its spins, 2 runs (80 atoms, 1 k-point): 94 s (3 steps) and 5.5 min (spin-polarised, 6 steps) on 4 vCPUs (Intel Xeon).", "Our DFT code, r²SCAN single point, 6 runs (80 atoms, 1 k-point): from 22 s to 2.1 min (spin-polarised) on 4 vCPUs (Intel Xeon), summing to 6.7 min.", "Its runs, timed or not, include those on the perfect crystal, and any on an element, but not those behind its hull of competing phases."]}}